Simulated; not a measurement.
{"formula": "ScMg2Cu9", "space_group": "R-3m", "property": "optical response and colour of a metal", "method": {"name": "r²SCAN", "program": "dft", "known_error": "In our tests on 21 metals, its reflectance near 633 nm missed the measured one by 4 percentage points in the median, but by 19 to 28 in copper, TiN and AuAl₂, and in an earlier test by 38 in VN."}, "notes": ["The spectrum is that of independent particles, without local fields or spin–orbit coupling. The free electrons' damping isn't calculated, but taken as 0.1 eV. The transitions between bands are smeared by 0.1 eV, and their lifetimes, which would smooth peaks and dips, are left out.", "A reflectance is a flat surface's at normal incidence, and the colour is that of its mirror reflection in daylight. They and ε are means over polarisations. The film is free-standing and has that mean ε, and the sunlight is AM1.5G. The sphere is far smaller than the wavelength, and a value for a range is a mean over photon energy.", "r²SCAN puts the filled d bands of Cu too high, so any transitions from them begin too low, in a true metal by some tenths of an eV.", "The lowest plasmon is taken as the first energy at which ε₁ rises through zero with an ε₂ under 2, or under 5 if that zero is sharp. The strongest peak of energy loss can lie far higher. Over 8 eV ε₁ often grazes zero, so the plasmon can be many eV wide, and another zero could have counted. Its energy hasn't been tested against measurement."], "values": {"unscreened_plasma_energy_of_free_electrons_eV": 5.47, "least_unscreened_plasma_energy_over_polarisations_eV": 4.59, "polarisation_of_plasmon_and_onset": "along c", "lowest_plasmon_eV": 10.46, "interband_onset_eV": null, "reflectance_percent": {"450 nm": 61, "550 nm": 67, "633 nm": 70, "650 nm": 71}, "permittivity_at_633_nm": {"ε1": -12, "ε2": 12}, "interband_ε2": {"0.5 eV": 132, "0.75 eV": 66, "1 eV": 31, "1.25 eV": 16, "1.5 eV": 10, "2 eV": 11, "3 eV": 8.1, "5 eV": 4.7}, "plasmonic_quality_−ε1/ε2_at_633_nm": 1.0, "colour_CIELAB": {"L*": 85, "a*": 1, "b*": 5, "C*": 5}, "sunlight_absorbed_by_an_opaque_piece_percent": 23, "daylight_through_a_10_nm_film_percent": 33, "width_of_hyperbolic_range_eV": 0.0, "absorption_of_a_small_sphere_in_water_um2_per_um3": {"400 to 700 nm": 22, "700 to 1350 nm": 2.6}, "mean_interband_ε2_from_800_to_2500_nm": 42}, "structure": {"cell": {"a": 4.89, "c": 24.001}, "sites": [["Sc", "3a", 0, 0, 0], ["Mg", "6c", 0, 0, 0.1436], ["Cu", "3b", 0, 0, 0.5], ["Cu", "6c", 0, 0, 0.3332], ["Cu", "18h", 0.1656, 0.8344, 0.2495]], "relaxed_in": "r²SCAN", "starting_structure": "a calculated one, made by putting other elements into a structure from the Materials Project or the Crystallography Open Database and relaxing it with the learned potential PET-OMat"}, "ground_state": {"method": "r²SCAN", "program": "dft", "energy_above_hull_meV_per_atom": 11, "magnetic_order": "none"}, "notes_on_the_results": {"notes": ["The free electrons' plasma energy is 5.47 eV (4.6 across c and 6.9 along c). The plasmon is given for light polarised along c, where the crystal conducts best. With the transitions between bands, the lowest plasmon lies at 10.46 eV, where that polarisation's ε₁ rises through zero and ε₂, with the free electrons' part, is 1.5.", "For light polarised along c, the ε₂ of the transitions between bands is already over 1 at 0.3 eV, the lowest energy that is looked at, so no onset is given. A clear window, in which it stays under 1 just above the plasmon, is looked for only where the plasmon lies under 5 eV.", "At 633 nm, depending on the polarisation, it reflects 68% across c and 76% along c, a contrast of 8 points.", "The absorption of a small sphere of it in water has no strong, clear peak between 0.5 and 5 eV, but rises to 108 μm² per μm³ by 5 eV. The sphere's plasmon needs ε₁ near −3.5 and a small ε₂."]}, "run_times": {"this_property": ["r²SCAN single point with independent-particle optics (12 atoms, 392 k-points, 160 bands, k·p interpolation between the k-points): 1.7 min on 4 vCPUs (AMD EPYC)."]}}